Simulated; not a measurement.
{"material": "amorphous WO₃", "defect": "Co in place of W", "method": "These results are calculated by density functional theory, in the hybrid HSE06 unless a key names another functional. The film is modelled by 6 periodic cells, with no surface, which were chosen from 7 for a low energy and a wide gap. First the learned potential PET-MAD-S 1.6 quenched them from the melt at about 70 K/ps, with springs to keep hot anions from pairing. r²SCAN then aged each by keeping whichever of over 100 local disturbances lowered it, and r²SCAN+rVV10 relaxed it to zero stress. Plain r²SCAN then relaxed its atoms once more. Each site is a random W atom of a cell. The film only relaxes about the defect, and isn't melted or annealed with it, so an impurity that was there during growth may be bonded otherwise. Our plane-wave PAW DFT code relaxed each charge at fixed volume and spin, first in r²SCAN (500 eV) from distorted starts and from the neighbouring charges' structures, and then in HSE06 (450 eV) from the best of those, at Γ. Spin–orbit coupling and zero-point motion are left out. Charged cells have Kumagai and Oba's correction, and vertical levels that of Gake et al., both in our own code, with the film's dielectric constants from perturbation theory in r²SCAN, at Γ in one to three of its cells.", "known_error": "In our tests, mostly on vacancies, H and main-group guests in oxides and nitrides, a site's thermodynamic level in HSE06 moved by 0.05 eV in VASP at the same structures (root mean square), by 0.2 in a cell four times as large, and by 0.2 with 60% more starts, which moved a mean of six sites by 0.1. Most hardly moved, and a few by 1 eV or more. Those starts moved HSE06's vertical levels by 0.4 eV, and formation energies in both HSE06 and r²SCAN by 0.2, apart from two sites in Si₃N₄. Where we compared them, HSE06's gaps of such cells lay from about 1.5 eV under measured ones (SiO₂ and AlN) to about 1 over (Nb₂O₅), so whether a level near an edge is in a real film's gap isn't settled.", "check_against_measurements": "In HSE06, eleven vertical levels in amorphous oxides were 0.9 eV from measured absorption, photoemission and detrapping energies (root mean square), which misses our bar of 0.6, though an absorption also has the attraction that these leave out. The error in a change was 1.2 eV, against 2.1 for predicting none. HSE06's thermodynamic levels in two silicate glasses failed against redox potentials in melts: under 80% of pairs were in order, and changes were worse than predicting none. A melt compensates each charge and these cells don't, and the errors follow the defect's charge, by about 1 eV for each unit.", "definitions": "A level is the Fermi level at which two relaxed charges are equal in energy, whatever barrier lies between them. A vertical level keeps the atoms of its first charge, and has no attraction between electron and hole. Each method's edges are its own highest filled and lowest empty levels of the same cell with nothing added. They can be tail states, and they and the film's own traps can lie on the miscoordinated atoms that a fast quench leaves. U is the level at which a charge gains an electron less that at which it loses one. It is given only at sites where every carrier is on or beside the defect, and the spin on the Co changes in both steps with no bond between anions made or broken, so its mean needn't be the difference of the mean levels. A carrier counts as spread if under about half of it lies in a sphere of 15 atoms' volume. So small a cell can't hold a shallow, hydrogen-like state. A state with no unpaired electron is spin-restricted. Each method has its own state of each charge, which is the lowest that it found, except that one with a spread carrier has to be 0.7 eV lower to count, and one with a carrier trapped elsewhere 0.5 eV. Charges that weren't tried can be lower, as the film itself can trap further carriers. A bond is any contact within 0.45 Å of the covalent radii's sum that no third atom bridges at over 80°. Formation energies have the Fermi level at the method's own valence edge, and exchange atoms with fcc Co and bcc W. They leave out what the glass itself gained, where undoing the defect shows a gain. If the Co held all the change, its formal valence would be the charge plus 6. An atom's spin or share is that in its Voronoi cell.", "charges_tried": ["0", "−1", "−2", "−3", "−4"], "charges_left_out_as_too_large_for_the_cell": ["−5"], "site": "3 of 6", "place_angstrom": [7.03, 10.77, 6.8], "bonds_of_the_W_that_was_there_in_r2scan": "O at 1.81, O at 1.85, O at 1.89, O at 1.94, O at 2.00, O at 2.01 Å", "the_host_cells_atoms_by_number_of_bonds_in_r2scan": {"O": {"1": 17, "2": 60, "3": 4}, "W": {"5": 13, "6": 14}}, "structure_before_relaxing_made_from_the_r2scan_host": {"lattice_angstrom": [[13.076, 2.743, 0.456], [2.852, 10.944, 2.184], [0.395, 2.059, 14.539]], "positions_angstrom": {"O1": [8.55, 12.13, 15.22], "O2": [10.51, 5.98, 4.17], "O3": [5.85, 3.83, 6.12], "O4": [2.91, 10.72, 3.11], "O5": [12.76, 9.62, 3.88], "O6": [4.72, 9.64, 12.73], "O7": [7.08, 9.39, 11.33], "O8": [12.87, 6.83, 3.3], "O9": [10.05, 4.89, 6.62], "O10": [13.39, 7.77, 11.85], "O11": [3.62, 7.99, 7.64], "O12": [4.78, 4.95, 12.53], "O13": [14.14, 7.93, 5.31], "O14": [7.73, 2.81, 4.44], "O15": [4.32, 8.75, 2.22], "O16": [5.36, 11.27, 7.78], "O17": [4.28, 4.92, 7.91], "O18": [10.1, 7.51, 7.58], "O19": [7.68, 4.61, 8.01], "O20": [5.98, 8.4, 14.82], "O21": [10.49, 11.22, 4.57], "O22": [10.87, 10.92, 14.27], "O23": [13.02, 7.49, 15.55], "O24": [7.53, 10.27, 8.55], "O25": [6.2, 11.68, 1.29], "O26": [10.71, 8.49, 5.16], "O27": [15.04, 8.64, 7.47], "O28": [14.76, 5.8, 6.96], "O29": [2.77, 11.97, 0.78], "O30": [8.43, 6.86, 5.55], "O31": [8.42, 12.11, 6.99], "O32": [10.35, 10.4, 7.93], "O33": [9.4, 5.57, 13.91], "O34": [11.16, 7.65, 13.64], "O35": [6.84, 6.98, 10.2], "O36": [11.23, 9.99, 1.83], "O37": [4.05, 6.64, 10.38], "O38": [4.61, 10.13, 0.04], "O39": [5.66, 3.57, 2.86], "O40": [11.34, 9.56, 16.38], "O41": [10.44, 7.19, 16.1], "O42": [0.83, 9.67, 4.92], "O43": [7.0, 10.67, 13.68], "O44": [9.21, 9.17, 3.04], "O45": [5.45, 9.0, 9.21], "O46": [8.83, 9.38, 15.59], "O47": [13.3, 12.42, 14.07], "O48": [3.81, 6.3, 5.14], "O49": [15.44, 7.12, 3.03], "O50": [1.76, 12.27, 4.91], "O51": [2.87, 2.23, 1.25], "O52": [5.73, 6.54, 6.66], "O53": [5.84, 4.56, 9.98], "O54": [6.24, 2.3, 8.39], "O55": [7.56, 7.81, 7.87], "O56": [4.88, 6.03, 2.67], "O57": [3.48, 8.89, 4.68], "O58": [11.6, 9.11, 10.33], "O59": [13.94, 6.94, 9.09], "O60": [14.42, 9.64, 10.0], "O61": [1.92, 9.33, 0.82], "O62": [5.92, 7.24, 12.45], "O63": [7.08, 13.35, 13.02], "O64": [12.45, 8.51, 8.16], "O65": [5.74, 9.25, 6.57], "O66": [8.31, 8.07, 13.43], "O67": [9.14, 8.62, 9.79], "O68": [13.09, 9.58, 13.94], "O69": [2.41, 6.97, 3.1], "O70": [7.97, 9.53, 5.87], "O71": [7.37, 4.7, 1.19], "O72": [2.16, 5.14, 13.46], "O73": [14.06, 10.79, 16.21], "O74": [3.77, 3.1, 4.56], "O75": [3.19, 10.45, 9.34], "O76": [5.96, 7.81, 4.36], "O77": [6.43, 11.79, 5.38], "O78": [2.98, 10.42, 6.64], "O79": [14.33, 4.87, 4.31], "O80": [12.19, 6.49, 6.43], "O81": [4.96, 5.92, 14.9], "W82": [13.32, 8.36, 10.1], "W83": [6.05, 2.9, 4.58], "W84": [6.25, 8.97, 13.02], "W85": [6.11, 3.97, 8.11], "W86": [6.86, 12.35, 14.35], "W87": [5.43, 5.96, 11.06], "W88": [10.3, 6.44, 6.01], "W89": [4.3, 7.65, 3.67], "W90": [3.29, 2.5, -0.5], "W91": [7.25, 8.71, 9.65], "W92": [13.79, 7.16, 7.08], "W93": [2.29, 10.52, 4.94], "W94": [5.59, 4.89, 1.45], "W95": [12.93, 7.74, 13.76], "W96": [9.77, 10.81, 15.77], "W97": [3.7, 6.34, 6.94], "W98": [1.13, 5.73, 3.07], "W99": [10.63, 8.91, 8.68], "W100": [15.82, 5.36, 3.66], "W101": [10.87, 9.71, 3.89], "W102": [6.96, 7.74, 6.19], "W103": [11.5, 5.9, 2.62], "W104": [9.32, 7.13, 14.56], "W105": [12.69, 11.17, 15.01], "W106": [3.22, 10.26, 1.34], "W107": [4.17, 9.89, 8.09], "Co108": [7.03, 10.77, 6.8]}}, "gap_in_hse06_ev": 3.6, "gap_in_r2scan_ev": 2.44, "levels": [{"charges": "0/−1", "above_valence_edge_in_hse06_ev": 2.17, "below_conduction_edge_in_hse06_ev": 1.42, "above_valence_edge_in_r2scan_ev": 1.21, "notes_on_hse06": ["Here the spin changes on the atoms beside the Co, and hardly on the Co itself."]}, {"charges": "−1/−2", "above_valence_edge_in_hse06_ev": 2.11, "below_conduction_edge_in_hse06_ev": 1.48, "above_valence_edge_in_r2scan_ev": 0.83, "notes_on_hse06": ["Here neither charge is the lowest anywhere in the gap."]}, {"charges": "−2/−3", "above_valence_edge_in_hse06_ev": 1.39, "below_conduction_edge_in_hse06_ev": 2.21, "above_valence_edge_in_r2scan_ev": 1.0, "notes_on_hse06": ["Here the spin changes on the atoms beside the Co, and hardly on the Co itself."]}, {"charges": "−3/−4", "above_valence_edge_in_hse06_ev": 2.11, "below_conduction_edge_in_hse06_ev": 1.49, "above_valence_edge_in_r2scan_ev": 1.65}, {"charges": "0/−2", "above_valence_edge_in_hse06_ev": 2.14, "below_conduction_edge_in_hse06_ev": 1.45, "above_valence_edge_in_r2scan_ev": 1.02}, {"charges": "−1/−3", "above_valence_edge_in_hse06_ev": 1.75, "below_conduction_edge_in_hse06_ev": 1.85, "above_valence_edge_in_r2scan_ev": 0.92}, {"charges": "0/−3", "above_valence_edge_in_hse06_ev": 1.89, "below_conduction_edge_in_hse06_ev": 1.71, "above_valence_edge_in_r2scan_ev": 1.01}], "vertical_levels": [{"from_charge": "0", "to_charge": "−1", "above_valence_edge_in_hse06_ev": 3.76, "below_conduction_edge_in_hse06_ev": -0.17, "notes_on_hse06": ["Here it lies within the conduction band."]}, {"from_charge": "−1", "to_charge": "0", "above_valence_edge_in_hse06_ev": 0.64, "below_conduction_edge_in_hse06_ev": 2.95}, {"from_charge": "−2", "to_charge": "−3", "above_valence_edge_in_hse06_ev": 2.97, "below_conduction_edge_in_hse06_ev": 0.63}, {"from_charge": "−3", "to_charge": "−4", "above_valence_edge_in_hse06_ev": 3.79, "below_conduction_edge_in_hse06_ev": -0.19, "notes_on_hse06": ["Here it lies within the conduction band."]}, {"from_charge": "−4", "to_charge": "−3", "above_valence_edge_in_hse06_ev": 1.07, "below_conduction_edge_in_hse06_ev": 2.52}], "states_in_hse06": [{"charge": "0", "unpaired_electrons": 1, "carriers": "on or beside the defect", "lowest_of_the_charges_tried_at_fermi_levels": "below 1.89 eV", "formation_energy_in_r2scan_ev": 7.31, "bonds_of_the_added_Co": "O at 1.83, O at 1.83, O at 1.85, O at 1.86, O at 1.99 Å", "new_bonds_between_anions": ["O16–O65 at 1.29 Å"], "atoms_with_most_spin": [{"atom": "Co108", "spin": 1.83}, {"atom": "O16", "spin": -0.51, "from_the_added_atom_angstrom": 2.9, "bonds": "O at 1.29, W at 2.13 Å"}, {"atom": "O65", "spin": -0.39, "from_the_added_atom_angstrom": 2.0, "bonds": "O at 1.29, Co at 1.99 Å"}, {"atom": "O74", "spin": -0.11, "from_the_added_atom_angstrom": 1.8, "bonds": "Co at 1.85, W at 1.92, W at 2.43 Å"}], "other_minima": [{"uncorrected_energy_over_this_in_hse06_ev": 0.17, "unpaired_electrons": 1}, {"uncorrected_energy_over_this_in_hse06_ev": 0.53, "unpaired_electrons": 1}, {"uncorrected_energy_over_this_in_hse06_ev": 0.98, "unpaired_electrons": 3}], "unpaired_electrons_tried_in_either_method": [1, 3], "starts": {"HSE06": 4, "r²SCAN": 25}, "largest_force_ev_per_angstrom": 0.053, "relaxed_positions_of_atoms_that_moved_over_0.15_angstrom": {"O1": [8.92, 12.04, 14.62], "O2": [10.44, 5.99, 4.52], "O3": [5.69, 3.11, 5.97], "O4": [2.58, 10.6, 3.15], "O5": [12.87, 9.29, 3.85], "O6": [4.46, 9.91, 12.72], "O7": [6.87, 9.59, 11.33], "O8": [12.9, 6.6, 3.6], "O9": [10.06, 5.47, 7.23], "O10": [12.91, 7.56, 12.01], "O11": [3.25, 8.06, 7.8], "O12": [5.63, 5.08, 12.17], "O13": [14.31, 7.78, 5.57], "O14": [7.77, 2.82, 4.23], "O15": [4.12, 8.68, 2.41], "O16": [4.92, 11.34, 7.61], "O17": [4.59, 4.66, 7.61], "O18": [10.09, 8.21, 7.49], "O19": [7.83, 3.97, 7.39], "O20": [5.68, 8.3, 14.61], "O21": [10.9, 11.22, 4.21], "O22": [11.38, 10.61, 14.17], "O23": [12.69, 7.47, 15.78], "O24": [7.26, 11.1, 9.09], "O25": [6.88, 11.83, 0.94], "O26": [10.53, 8.58, 4.96], "O27": [15.21, 8.39, 7.91], "O28": [14.63, 5.69, 7.27], "O29": [3.04, 12.09, 1.07], "O30": [8.36, 6.94, 5.81], "O31": [8.81, 11.76, 6.3], "O32": [10.7, 10.96, 8.24], "O33": [9.14, 5.61, 14.23], "O34": [10.97, 7.58, 13.84], "O35": [6.98, 7.2, 10.0], "O36": [11.57, 9.84, 1.58], "O37": [4.34, 6.39, 9.52], "O38": [4.91, 10.28, 0.48], "O40": [11.34, 9.56, 16.76], "O41": [10.18, 7.25, 16.39], "O42": [0.73, 9.66, 5.05], "O43": [6.85, 10.58, 13.8], "O44": [9.38, 9.48, 2.62], "O45": [5.22, 9.36, 9.19], "O46": [9.19, 9.42, 15.29], "O47": [13.97, 12.05, 14.07], "O48": [3.76, 6.34, 5.54], "O49": [15.51, 6.76, 3.18], "O50": [1.5, 12.23, 5.07], "O51": [2.63, 2.54, 0.44], "O52": [5.63, 7.05, 7.1], "O53": [6.26, 4.59, 9.56], "O54": [6.33, 1.97, 8.49], "O55": [7.33, 8.71, 7.73], "O57": [3.35, 8.89, 4.82], "O58": [11.49, 9.33, 10.56], "O59": [13.64, 6.85, 9.37], "O60": [14.37, 9.43, 10.53], "O61": [2.16, 9.46, 0.61], "O62": [5.37, 7.52, 11.96], "O63": [6.92, 13.11, 12.78], "O64": [12.46, 8.71, 8.45], "O65": [5.55, 10.6, 6.75], "O66": [8.06, 7.92, 13.35], "O67": [9.04, 9.17, 9.69], "O68": [13.51, 9.2, 14.02], "O69": [2.47, 6.68, 3.37], "O70": [7.45, 9.51, 5.32], "O71": [7.3, 5.14, 1.36], "O72": [3.01, 5.3, 12.48], "O73": [14.31, 10.46, 16.31], "O74": [3.78, 2.08, 3.82], "O75": [2.64, 10.22, 9.55], "O76": [5.75, 7.63, 4.64], "O77": [6.67, 11.69, 3.99], "O78": [2.74, 10.48, 6.79], "O79": [14.34, 4.01, 3.09], "O80": [12.19, 6.84, 6.62], "O81": [5.22, 5.81, 14.79], "W82": [13.09, 8.35, 10.38], "W83": [6.11, 2.59, 4.28], "W84": [5.86, 9.0, 12.84], "W85": [6.26, 3.54, 7.85], "W86": [7.04, 12.29, 14.24], "W87": [5.75, 6.07, 10.5], "W88": [10.38, 6.8, 6.27], "W89": [3.97, 7.51, 3.87], "W90": [3.88, 2.67, -1.1], "W91": [7.18, 9.48, 9.5], "W92": [13.87, 7.17, 7.49], "W93": [2.16, 10.53, 5.03], "W95": [12.77, 7.54, 13.98], "W96": [10.1, 10.89, 15.46], "W97": [3.93, 6.3, 7.31], "W98": [1.05, 5.14, 3.34], "W99": [10.68, 9.39, 8.82], "W100": [15.76, 4.88, 2.7], "W101": [11.03, 9.65, 3.64], "W102": [6.96, 7.98, 6.06], "W103": [11.12, 5.8, 2.83], "W104": [9.13, 7.27, 14.56], "W105": [13.18, 10.9, 15.0], "W106": [3.36, 10.19, 1.52], "W107": [3.67, 9.77, 8.31], "Co108": [7.11, 11.27, 5.71]}}, {"charge": "−1", "unpaired_electrons": 2, "carriers": "on or beside the defect", "formation_energy_in_r2scan_ev": 8.52, "correction_included_in_hse06_ev": 0.2, "bonds_of_the_added_Co": "O at 1.83, O at 1.87, O at 1.88, O at 1.88, O at 1.88 Å", "new_bonds_between_anions": ["O16–O65 at 1.43 Å"], "atoms_with_most_spin": [{"atom": "Co108", "spin": 1.79}], "other_minima": [{"uncorrected_energy_over_this_in_hse06_ev": 1.09, "unpaired_electrons": 2, "carriers": "some trapped elsewhere in the film"}, {"uncorrected_energy_over_this_in_hse06_ev": 1.14, "unpaired_electrons": 2}, {"uncorrected_energy_over_this_in_hse06_ev": 1.18, "unpaired_electrons": 4}, {"uncorrected_energy_over_this_in_hse06_ev": 1.21, "unpaired_electrons": 2}, {"uncorrected_energy_over_this_in_hse06_ev": 1.32, "unpaired_electrons": 4}, {"uncorrected_energy_over_this_in_hse06_ev": 1.39, "unpaired_electrons": 4}], "unpaired_electrons_tried_in_either_method": [0, 2, 4], "starts": {"HSE06": 10, "r²SCAN": 25}, "largest_force_ev_per_angstrom": 0.013, "relaxed_positions_of_atoms_that_moved_over_0.15_angstrom": {"O1": [8.97, 12.02, 14.61], "O2": [10.51, 5.98, 4.49], "O3": [5.6, 3.13, 5.91], "O4": [2.62, 10.6, 3.09], "O5": [12.92, 9.3, 3.79], "O6": [4.53, 9.94, 12.68], "O7": [6.97, 9.57, 11.33], "O8": [12.94, 6.61, 3.55], "O9": [10.11, 5.46, 7.2], "O10": [12.92, 7.58, 11.97], "O11": [3.46, 8.13, 7.69], "O12": [5.62, 5.06, 12.13], "O13": [14.34, 7.79, 5.53], "O14": [7.67, 2.85, 4.17], "O15": [4.17, 8.67, 2.36], "O16": [4.89, 11.4, 7.69], "O17": [4.52, 4.67, 7.61], "O18": [10.15, 8.2, 7.46], "O19": [7.74, 4.08, 7.28], "O20": [5.73, 8.33, 14.6], "O21": [10.94, 11.22, 4.18], "O22": [11.4, 10.58, 14.15], "O23": [12.74, 7.46, 15.73], "O24": [7.32, 11.03, 9.04], "O25": [6.94, 11.81, 0.94], "O26": [10.6, 8.57, 4.93], "O27": [15.21, 8.49, 7.86], "O28": [14.74, 5.76, 7.27], "O29": [3.07, 12.08, 1.01], "O30": [8.44, 6.94, 5.73], "O31": [8.75, 11.75, 6.25], "O32": [10.67, 10.95, 8.22], "O33": [9.18, 5.57, 14.23], "O34": [11.0, 7.55, 13.82], "O35": [7.04, 7.15, 10.03], "O36": [11.6, 9.83, 1.54], "O37": [4.36, 6.43, 9.5], "O38": [4.95, 10.3, 0.44], "O39": [5.52, 3.58, 2.7], "O40": [11.39, 9.55, 16.71], "O41": [10.22, 7.25, 16.37], "O43": [6.9, 10.58, 13.79], "O44": [9.42, 9.45, 2.61], "O45": [5.32, 9.27, 9.2], "O46": [9.2, 9.4, 15.27], "O47": [13.98, 12.04, 14.01], "O48": [3.78, 6.37, 5.5], "O49": [15.54, 6.76, 3.15], "O50": [1.53, 12.23, 5.02], "O51": [2.7, 2.55, 0.44], "O52": [5.73, 6.91, 7.04], "O53": [6.25, 4.59, 9.52], "O54": [6.33, 2.01, 8.4], "O55": [7.42, 8.58, 7.74], "O58": [11.55, 9.39, 10.53], "O59": [13.71, 6.9, 9.36], "O60": [14.42, 9.47, 10.52], "O61": [2.2, 9.44, 0.57], "O62": [5.4, 7.53, 11.96], "O63": [6.99, 13.11, 12.76], "O64": [12.49, 8.72, 8.43], "O65": [5.52, 10.53, 6.75], "O66": [8.11, 7.88, 13.36], "O67": [9.09, 9.11, 9.69], "O68": [13.54, 9.19, 13.98], "O69": [2.52, 6.66, 3.31], "O70": [7.43, 9.5, 5.37], "O71": [7.32, 5.08, 1.36], "O72": [3.0, 5.24, 12.45], "O73": [14.35, 10.46, 16.26], "O74": [3.7, 2.07, 3.9], "O75": [2.84, 10.43, 9.48], "O76": [5.78, 7.63, 4.61], "O77": [6.71, 11.69, 4.03], "O78": [2.69, 10.41, 6.73], "O79": [14.35, 4.01, 3.04], "O80": [12.25, 6.82, 6.61], "O81": [5.26, 5.85, 14.69], "W82": [13.14, 8.4, 10.35], "W83": [6.01, 2.58, 4.23], "W84": [5.92, 9.01, 12.81], "W85": [6.2, 3.58, 7.77], "W86": [7.09, 12.3, 14.22], "W87": [5.77, 6.05, 10.48], "W88": [10.43, 6.8, 6.25], "W89": [4.03, 7.49, 3.84], "W90": [3.88, 2.65, -1.11], "W91": [7.19, 9.41, 9.49], "W92": [13.92, 7.21, 7.47], "W95": [12.8, 7.52, 13.94], "W96": [10.13, 10.86, 15.44], "W97": [3.95, 6.36, 7.29], "W98": [1.11, 5.15, 3.3], "W99": [10.69, 9.39, 8.81], "W100": [15.8, 4.85, 2.71], "W101": [11.08, 9.65, 3.61], "W102": [7.02, 7.93, 6.06], "W103": [11.19, 5.79, 2.81], "W104": [9.18, 7.22, 14.56], "W105": [13.21, 10.89, 14.96], "W106": [3.4, 10.16, 1.48], "W107": [3.85, 9.93, 8.24], "Co108": [7.0, 11.22, 5.82]}}, {"charge": "−2", "unpaired_electrons": 5, "carriers": "on or beside the defect", "formation_energy_in_r2scan_ev": 9.35, "correction_included_in_hse06_ev": 0.34, "bonds_of_the_added_Co": "O at 1.81, O at 1.87, O at 1.91, O at 1.99, O at 2.06 Å", "atoms_with_most_spin": [{"atom": "Co108", "spin": 3.19}, {"atom": "O70", "spin": 1.05, "from_the_added_atom_angstrom": 1.9, "bonds": "Co at 1.87, W at 2.17 Å"}, {"atom": "O24", "spin": 0.27, "from_the_added_atom_angstrom": 1.8, "bonds": "Co at 1.81, W at 1.88 Å"}, {"atom": "O31", "spin": 0.13, "from_the_added_atom_angstrom": 1.9, "bonds": "W at 1.78, Co at 1.91 Å"}], "other_minima": [{"uncorrected_energy_over_this_in_hse06_ev": 0.21, "unpaired_electrons": 1}, {"uncorrected_energy_over_this_in_hse06_ev": 0.24, "unpaired_electrons": 3}, {"uncorrected_energy_over_this_in_hse06_ev": 0.4, "unpaired_electrons": 3}, {"uncorrected_energy_over_this_in_hse06_ev": 1.12, "unpaired_electrons": 1, "carriers": "some trapped elsewhere in the film"}, {"uncorrected_energy_over_this_in_hse06_ev": 1.23, "unpaired_electrons": 5, "carriers": "some trapped elsewhere in the film"}], "unpaired_electrons_tried_in_either_method": [1, 3, 5], "starts": {"HSE06": 7, "r²SCAN": 26}, "largest_force_ev_per_angstrom": 0.032, "relaxed_positions_of_atoms_that_moved_over_0.15_angstrom": {"O1": [8.69, 12.19, 15.08], "O3": [5.62, 3.4, 6.58], "O4": [2.75, 10.66, 3.07], "O5": [12.81, 9.45, 3.81], "O8": [12.92, 6.66, 3.32], "O9": [9.89, 5.02, 6.51], "O12": [4.79, 5.11, 12.52], "O14": [6.81, 4.59, 4.44], "O16": [4.81, 11.51, 8.1], "O17": [4.41, 5.0, 8.12], "O19": [7.67, 4.38, 8.12], "O21": [10.74, 11.27, 4.42], "O24": [7.61, 10.61, 8.65], "O25": [6.42, 11.74, 1.25], "O27": [15.11, 8.5, 7.49], "O28": [14.58, 5.77, 6.97], "O30": [8.4, 7.14, 5.62], "O31": [9.35, 12.67, 6.78], "O32": [10.14, 10.35, 7.77], "O35": [6.84, 7.2, 10.14], "O37": [4.13, 6.82, 10.4], "O38": [4.71, 10.17, 0.18], "O39": [5.34, 3.39, 2.59], "O44": [9.32, 9.25, 2.95], "O45": [5.45, 9.23, 9.23], "O47": [13.47, 12.25, 14.04], "O49": [15.5, 6.97, 3.07], "O51": [3.3, 2.09, 1.26], "O53": [5.97, 4.64, 10.2], "O54": [6.25, 2.2, 8.93], "O55": [7.5, 8.12, 7.9], "O59": [13.76, 6.94, 9.08], "O64": [12.41, 8.66, 8.16], "O65": [5.54, 9.28, 6.54], "O67": [9.13, 8.79, 9.78], "O70": [8.01, 9.72, 5.81], "O73": [14.13, 10.62, 16.19], "O74": [3.84, 3.44, 4.58], "O75": [2.87, 10.2, 9.39], "O77": [6.99, 11.94, 5.89], "O78": [2.77, 10.35, 6.64], "O79": [14.67, 4.51, 3.89], "O80": [12.08, 6.62, 6.42], "O81": [4.79, 6.19, 14.81], "W83": [5.73, 3.32, 4.78], "W85": [6.11, 3.82, 8.43], "W87": [5.56, 6.22, 11.03], "W88": [10.12, 6.58, 5.93], "W90": [3.43, 2.57, -0.56], "W91": [7.19, 9.07, 9.62], "W98": [1.25, 5.52, 3.05], "W100": [16.23, 5.09, 3.59], "W102": [6.74, 8.02, 6.28], "W105": [12.8, 11.03, 14.98], "W107": [4.0, 10.03, 8.14], "Co108": [8.35, 11.07, 7.06]}}, {"charge": "−3", "unpaired_electrons": 4, "carriers": "on or beside the defect", "lowest_of_the_charges_tried_at_fermi_levels": "above 1.89 eV and below 2.11 eV", "formation_energy_in_r2scan_ev": 10.35, "correction_included_in_hse06_ev": 0.56, "bonds_of_the_added_Co": "O at 1.74, O at 1.91, O at 2.00, O at 2.02, O at 2.09 Å", "atoms_with_most_spin": [{"atom": "Co108", "spin": 3.14}, {"atom": "O70", "spin": 0.43, "from_the_added_atom_angstrom": 1.7, "bonds": "Co at 1.74, W at 1.96 Å"}, {"atom": "O31", "spin": 0.11, "from_the_added_atom_angstrom": 1.9, "bonds": "W at 1.78, Co at 1.91 Å"}], "other_minima": [{"uncorrected_energy_over_this_in_hse06_ev": 0.35, "unpaired_electrons": 4}, {"uncorrected_energy_over_this_in_hse06_ev": 0.41, "unpaired_electrons": 2}, {"uncorrected_energy_over_this_in_hse06_ev": 0.57, "unpaired_electrons": 0}], "unpaired_electrons_tried_in_either_method": [0, 2, 4], "starts": {"HSE06": 6, "r²SCAN": 20}, "largest_force_ev_per_angstrom": 0.026, "relaxed_positions_of_atoms_that_moved_over_0.15_angstrom": {"O3": [5.61, 3.4, 6.59], "O4": [2.72, 10.67, 3.07], "O5": [12.78, 9.48, 3.81], "O8": [12.9, 6.68, 3.32], "O11": [3.61, 7.86, 7.73], "O14": [6.81, 4.56, 4.44], "O16": [4.78, 11.51, 8.14], "O17": [4.47, 5.03, 8.16], "O19": [7.7, 4.32, 8.13], "O21": [10.67, 11.21, 4.49], "O24": [7.62, 10.59, 8.67], "O27": [15.2, 8.47, 7.46], "O30": [8.39, 7.0, 5.68], "O31": [9.32, 12.65, 6.78], "O32": [10.15, 10.32, 7.77], "O34": [11.16, 7.5, 13.61], "O35": [6.83, 7.17, 10.16], "O37": [4.14, 6.78, 10.47], "O39": [5.33, 3.43, 2.59], "O45": [5.42, 9.21, 9.27], "O47": [13.38, 12.26, 14.05], "O51": [3.28, 2.11, 1.26], "O53": [5.99, 4.58, 10.23], "O54": [6.24, 2.17, 8.92], "O55": [7.45, 8.09, 7.94], "O62": [6.08, 7.25, 12.56], "O65": [5.49, 9.28, 6.6], "O73": [14.08, 10.64, 16.19], "O74": [3.83, 3.46, 4.58], "O75": [2.83, 10.18, 9.41], "O76": [5.91, 7.96, 4.33], "O77": [6.97, 11.97, 5.85], "O78": [2.77, 10.34, 6.66], "O79": [14.65, 4.55, 3.91], "O81": [4.75, 6.22, 14.81], "W83": [5.71, 3.31, 4.8], "W85": [6.12, 3.8, 8.45], "W87": [5.61, 6.19, 11.04], "W88": [10.11, 6.53, 5.96], "W90": [3.41, 2.57, -0.56], "W91": [7.2, 9.12, 9.58], "W97": [3.85, 6.3, 7.02], "W98": [1.24, 5.56, 3.05], "W100": [16.21, 5.12, 3.59], "W102": [6.77, 8.14, 6.27], "W105": [12.74, 11.03, 14.98], "W107": [3.99, 10.02, 8.18], "Co108": [8.4, 10.98, 6.84]}}, {"charge": "−4", "unpaired_electrons": 3, "carriers": "on or beside the defect", "lowest_of_the_charges_tried_at_fermi_levels": "above 2.11 eV", "formation_energy_in_r2scan_ev": 12.0, "correction_included_in_hse06_ev": 0.88, "bonds_of_the_added_Co": "O at 1.97, O at 1.99, O at 2.00, O at 2.11, O at 2.12 Å", "atoms_with_most_spin": [{"atom": "Co108", "spin": 2.75}], "unpaired_electrons_tried_in_either_method": [1, 3], "starts": {"HSE06": 1, "r²SCAN": 13}, "largest_force_ev_per_angstrom": 0.027, "relaxed_positions_of_atoms_that_moved_over_0.15_angstrom": {"O3": [5.56, 3.69, 6.58], "O4": [2.72, 10.69, 3.09], "O5": [12.77, 9.48, 3.82], "O6": [4.83, 9.46, 12.71], "O8": [12.9, 6.69, 3.33], "O11": [3.59, 7.86, 7.81], "O12": [4.97, 4.96, 12.65], "O14": [6.82, 4.75, 4.37], "O16": [4.84, 11.5, 8.17], "O17": [4.44, 5.09, 8.35], "O19": [7.71, 4.28, 8.18], "O20": [6.18, 8.49, 14.85], "O21": [10.68, 11.21, 4.52], "O24": [7.64, 10.61, 8.72], "O27": [15.28, 8.43, 7.42], "O29": [2.93, 11.94, 0.8], "O30": [8.42, 6.92, 5.75], "O31": [9.42, 12.89, 6.88], "O32": [10.2, 10.36, 7.77], "O34": [11.21, 7.41, 13.61], "O37": [4.19, 6.75, 10.64], "O39": [5.33, 3.5, 2.61], "O45": [5.44, 9.19, 9.29], "O46": [8.79, 9.49, 15.72], "O47": [13.33, 12.25, 14.04], "O51": [3.33, 2.12, 1.24], "O53": [6.03, 4.51, 10.3], "O54": [6.11, 2.17, 8.79], "O55": [7.45, 8.09, 7.92], "O62": [6.24, 7.15, 12.61], "O63": [6.94, 13.4, 13.0], "O64": [12.5, 8.69, 8.18], "O65": [5.48, 9.29, 6.62], "O66": [8.53, 8.1, 13.52], "O71": [7.29, 4.54, 1.13], "O74": [3.83, 3.46, 4.58], "O75": [2.87, 10.2, 9.43], "O77": [7.06, 11.99, 5.77], "O78": [2.82, 10.36, 6.67], "O79": [14.72, 4.55, 3.91], "O80": [12.19, 6.68, 6.43], "O81": [4.74, 6.26, 14.82], "W83": [5.74, 3.49, 4.78], "W84": [6.41, 8.96, 13.05], "W85": [6.1, 3.84, 8.47], "W87": [5.69, 6.14, 11.1], "W88": [10.15, 6.53, 5.99], "W90": [3.42, 2.54, -0.57], "W91": [7.25, 9.1, 9.51], "W95": [12.93, 7.58, 13.76], "W97": [3.96, 6.32, 7.11], "W98": [1.25, 5.56, 3.04], "W100": [16.27, 5.14, 3.59], "W102": [6.83, 8.26, 6.18], "W104": [9.26, 6.95, 14.64], "W105": [12.7, 11.0, 14.98], "W107": [4.03, 10.02, 8.21], "Co108": [8.47, 11.13, 6.85]}}]}